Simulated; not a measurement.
{"formula": "HfB2", "space_group": "P6/mmm", "property": "relaxed structure and ground state", "method": {"name": "MS2", "program": "VASP 6.6.1", "in_general": "The crystal is relaxed with density functional theory in VASP, a plane-wave PAW code, using MS2, a meta-GGA functional, with spin. DFT starts from a learned potential's guess (PET-MAD or PET-OMat) where that lies near the starting structure, and from the starting structure too where the guess goes far. A few collinear magnetic orders are tried wherever a moment survives, and the relaxation keeps the starting symmetry unless such an order lowers it. All this is at 0 K, for perfectly ordered crystals, without zero-point energy, spin–orbit coupling, a Hubbard U or long-range dispersion forces. VASP gives the energies, forces and stresses, and our own optimiser moves the atoms and the cell, with the stress corrected for the finite cutoff. In our tests, runs on one structure settled in states up to 0.17 eV per atom apart, and volumes were up to 8% too small."}, "structure": {"cell": {"a": 3.111, "c": 3.49}, "sites": [["Hf", "1a", 0, 0, 0], ["B", "2d", "1/3", "2/3", 0.5]], "relaxed_in": "MS2", "starting_structure": "a measured one from the Crystallography Open Database", "before_relaxation": {"space_group": "P6/mmm", "cell": {"a": 3.14, "c": 3.48}, "sites": [["Hf", "1a", 0, 0, 0], ["B", "2d", "1/3", "2/3", 0.5]]}}, "values": {"volume_Å3_per_atom": 9.75, "density_g_per_cm3": 11.36, "formation_energy_eV_per_atom": -1.012, "band_gap_eV": 0.0, "magnetic_order": "none"}, "measured": ["Measured at an unlisted temperature: a = 3.140 Å and c = 3.480 Å (Holleck, Journal of Nuclear Materials, 1967; COD 1510711). The relaxed volume is 1.6% smaller."], "notes_on_the_results": {"notes": ["Relaxed HfB₂: space group P6/mmm, 3 atoms in the primitive cell, 9.75 Å³ per atom, 11.36 g/cm³", "Neighbours: Hf has 12 B at 2.50 Å and 8 Hf (6 at 3.11 and 2 at 3.49 Å). B has 3 B at 1.80 Å and 6 Hf at 2.50 Å.", "Formation energy: −1.012 eV per atom, from hcp Hf (space group P6_3/mmc) and α-rhombohedral B (space group R-3m).", "Magnetism: no moments. No lower state came from starting with parallel spins.", "Band gap (MS2): none, so it is a metal. Its electrons could fill whole bands, but these overlap the next by at least 1.60 eV. The density of states at the Fermi level, averaged over about 0.1 eV, is 0.09 per eV per atom."]}, "run_times": {"this_calculation": ["VASP, MS2 single point, 3 runs (3 atoms, light settings): from 17 s (900 k-points) to 58 s (6×6×6 k-mesh, spin-polarised) on 4 vCPUs, summing to 1.8 min.", "The learned potential PET-OMat, finite-difference Hessian to precondition DFT's relaxation, 2 runs (3 atoms): 8 to 11 s each on 4 vCPUs.", "VASP, MS2 relaxation, 2 runs (3 atoms, 3 steps): 70 s (900 k-points) and 1.7 min (4,335 k-points) on 4 vCPUs.", "VASP, MS2 single point with band energies (3 atoms, 1,859 k-points, bands at 288 k-points): 50 s on 4 vCPUs (Intel Xeon).", "Together these used 23 vCPU-minutes."]}}